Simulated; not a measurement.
{"formula": "Sn4As3", "space_group": "R-3m", "property": "surface energy and work function", "of": {"face": "(1 0 -1 4)", "termination": "Sn, with As at 0.58 Å beneath it as cut"}, "method": {"name": "r²SCAN+rVV10 on a slab", "program": "dft", "known_error": "In our r²SCAN tests, work functions were 0.2 eV too low on average and up to 0.7 (37 faces of 16 crystals), and five elements' mean surface energies within 21% of measurement; compounds' are untested."}, "notes": ["The surface stress is rough: in our test on one face of a metal, it went from 0.8 to 1.9 N/m with the mesh and the thickness.", "The cut breaks 11.3 Sn–As (2.76 to 3.02 Å) and 3.8 Sn–Sn (3.25 Å) bonds per nm², for the two new faces together.", "The slab is bare and stoichiometric. A learned potential (PET-OMat) chose its cut and starting positions, from which r²SCAN+rVV10 relaxed it. A reconstruction may have been missed, and no other thickness was tried.", "The values leave out spin–orbit coupling."], "structure": {"cell": {"a": 4.092, "c": 36.103}, "sites": [["Sn", "6c", 0, 0, 0.1357], ["Sn", "6c", 0, 0, 0.289], ["As", "3a", 0, 0, 0], ["As", "6c", 0, 0, 0.4297]], "relaxed_in": "r²SCAN+rVV10", "starting_structure": "a calculated one from the Materials Project", "slab": {"atoms": 28, "thickness_A": 13.2, "surface_cell": {"a": 4.09, "b": 12.93, "gamma": 90.0}}}, "values": {"surface_energy_J_per_m2": 0.58, "work_function_eV": 4.31, "tensile_surface_stress_averaged_over_directions_N_per_m": 0.2, "outer_atoms_move_out_from_slab_middle_A": {"Sn": -0.34}}, "ground_state": {"method": "r²SCAN+rVV10", "program": "dft", "energy_above_hull_meV_per_atom": 0, "magnetic_order": "none"}, "run_times": {"this_property": ["The learned potential PET-OMat, first guess at the structure, which DFT may not use (7 atoms): 10 s on 4 vCPUs (AMD EPYC).", "The learned potential PET-OMat, screening and relaxations of candidate slabs, 3 runs (at most 112 atoms): from 39 s (1 face) to 3.5 min (15 faces) on 16 vCPUs, summing to 4.9 min.", "r²SCAN+rVV10 relaxation in a fixed cell, 4 runs (cell with vacuum): from 9 s (7 atoms, 81 k-points, 4 steps) to 3.0 min (28 atoms, 27 k-points, 7 steps) on 16 vCPUs (AMD EPYC), summing to 4.5 min.", "r²SCAN+rVV10 single point (7 atoms, 196 k-points, cell with vacuum): 16 s on 4 vCPUs (AMD EPYC).", "r²SCAN+rVV10 single point, 6 runs: from 21 s (7 atoms, 1,176 k-points) to 1.7 min (28 atoms, 70 k-points, cell with vacuum) on 16 vCPUs (AMD EPYC), summing to 4.8 min.", "Together these used 3.8 vCPU-hours.", "These runs were for 4 cuts of its faces together."]}}